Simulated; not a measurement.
{"formula": "MnCoRuSb", "space_group": "F-43m", "property": "Mössbauer parameters", "of": {"nucleus": "99Ru"}, "method": {"name": "r²SCAN", "program": "dft", "known_error": "In our tests its isomer shifts missed 11 measured ones by 0.06 mm/s on average, of a range of 1.9."}, "notes": ["The parameters are for atoms at rest. Velocities are for the γ ray of 89.4 keV.", "The hyperfine field rests on the calculated magnetic order, leaves out its orbital and dipolar parts, which can be as large, and isn't given as a value. In our tests on two oxides, with parallel spins, it was 0.9 and 2.9 times the measured one.", "The isomer shift is against Ru metal, from the density at the nucleus by a straight line that is fitted to the measured shifts of 11 sites. Four of those are complex ions, which we calculated in salts of our own choice.", "The values leave out spin–orbit coupling.", "The remaining notes are on the crystal's structure and ground state.", "r²SCAN puts the magnetic metals Cr, Fe and Co too low in energy beside many of their compounds, so one that has been made can seem unstable, most of all where that element is among its competing phases.", "r²SCAN can give a metal moments that are too large, or that the real one lacks, and can choose the wrong order."], "values": {"sites": {"Ru": {"isomer_shift_mm_per_s": -0.5, "quadrupole_coupling_mm_per_s": 0, "contact_hyperfine_field_T": null}}}, "structure": {"cell": {"a": 6.114}, "sites": [["Mn", "4a", 0, 0, 0], ["Co", "4c", 0.25, 0.25, 0.25], ["Ru", "4d", 0.75, 0.75, 0.75], ["Sb", "4b", 0.5, 0.5, 0.5]], "relaxed_in": "r²SCAN", "starting_structure": "a calculated one from the Open Quantum Materials Database"}, "ground_state": {"method": "r²SCAN", "program": "dft", "energy_above_hull_meV_per_atom": 43, "magnetic_order": "ferromagnetic"}, "notes_on_the_results": {"notes": ["At Ru the calculation gives a contact hyperfine field of −26.0 T, counted as positive along the crystal's net spin moment.", "By Löwdin's projections, Ru's d orbitals hold 7.75 electrons. These counts move charge from anions to cations, so they compare only between sites with like neighbours, and to about 0.03 electron."]}, "run_times": {"this_property": ["r²SCAN single point with electric field gradients (4 atoms, 26×26×26 k-mesh, spin-polarised): 49 s on 16 vCPUs (AMD EPYC).", "r²SCAN single point with electric field gradients (4 atoms, 19×19×19 k-mesh, spin-polarised): 71 s on 4 vCPUs (AMD EPYC).", "r²SCAN single point (4 atoms, 15×15×15 k-mesh, spin-polarised): 47 s on 4 vCPUs (AMD EPYC).", "Together these used 21 vCPU-minutes."]}}